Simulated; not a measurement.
{"formula": "Rb5AsS4F2", "space_group": "Amm2", "property": "refractive index and optical absorption", "method": {"name": "r²SCAN+rVV10 by independent particles, moved to HSE06's gap, without excitons, local fields, phonons or spin–orbit coupling", "program": "dft", "known_error": "In our tests on 54 crystals with direct gaps over 1.2 eV, it missed the refractive index measured below the gap by 3% on average, while Abbe numbers were about a quarter too high, and absorption near the edge was often only half the measured."}, "notes": ["The onsets share the error of HSE06's gap. In our tests on 150 semiconductors to which it gave 1 to 4 eV, HSE06 missed the measured gap by 0.3 eV on average, and was up to about 1 eV too narrow in ionic ones.", "Coordinates of k are in the reciprocal axes of the conventional cell.", "The remaining notes are on the crystal's structure and ground state.", "The gap in r²SCAN+rVV10 is typically 20 to 30% too narrow, by our tests."], "structure": {"cell": {"a": 8.505, "b": 11.821, "c": 7.351}, "sites": [["Rb", "2a", 0, 0, 0], ["Rb", "8f", 0.2268, 0.2034, 0.3913], ["As", "2b", 0.5, 0, 0.8922], ["S", "4c", 0.2914, 0, 0.72], ["S", "4e", 0.5, 0.1457, 0.0713], ["F", "4d", 0, 0.2101, 0.1285]], "relaxed_in": "r²SCAN+rVV10", "starting_structure": "a calculated one from the Alexandria database"}, "values": {"refractive_index_at_long_wavelengths": 1.74, "electronic_permittivity": 3.04, "refractive_index_at_589_nm": 1.79, "refractive_index_at_589_nm_by_polarisation": {"along a": 1.79, "along b": 1.78, "along c": 1.79}, "birefringence_at_long_wavelengths": 0.016, "birefringence_at_589_nm": 0.018, "abbe_number": 22, "onset_of_direct_absorption_at_1_per_μm_eV": 3.59, "onset_above_band_gap_eV": 0.39, "onset_of_direct_absorption_at_10_per_μm_eV": 4.25, "direct_absorption_at_589_nm_per_μm": 0, "efficiency_of_an_ideal_solar_cell_0.5_μm_thick_by_direct_absorption_percent": 1.0}, "ground_state": {"method": "r²SCAN+rVV10", "program": "dft", "energy_above_hull_meV_per_atom": 79, "magnetic_order": "none"}, "notes_on_the_results": {"notes": ["Every transition is moved up by 0.86 eV, which makes the least direct gap 3.21 eV, as in HSE06. That is also its band gap.", "The transition across r²SCAN+rVV10's least direct gap, at the zone-boundary point k = (0, 1, 0), is forbidden or nearly so: its Kane energy 2|p|²/m is under 0.01 eV. The first transition at that point whose mean Kane energy is 1 eV or more lies 2.65 eV higher.", "Direct absorption that is under 1 per μm, but can still matter in a thick piece, begins at the least direct gap of 3.21 eV.", "Some polarisation reaches 1 per μm at 3.53 eV, and at 4.12 eV all of them do, a spread of 0.59 eV. By axis, it is first reached at 3.60 eV along a, 4.00 eV along b and 3.53 eV along c. In between, the strongest absorption falls back to 0.89 per μm, at 3.99 eV.", "Up to 10 eV, the mean ε₂, smoothed by 0.1 eV, has 5 peaks, of which the lowest in energy and the most prominent are 1.3 at 4.4 eV, 3.6 at 6.6 eV, 4.9 at 7.4 eV and 3.9 at 9.5 eV."]}, "run_times": {"this_property": ["HSE06 single point with band energies (12 atoms, 36 k-points, bands at 3 k-points): 24 s on 16 vCPUs (Intel Xeon).", "r²SCAN+rVV10 single point with independent-particle optics (12 atoms, 48 k-points, 114 bands, k·p interpolation between the k-points): 1.7 min on 4 vCPUs (Intel Xeon).", "r²SCAN+rVV10 single point with independent-particle optics (12 atoms, 48 k-points, 1 k-point for the optics, 24 empty bands): 60 s on 4 vCPUs (Intel Xeon).", "Together these used 17 vCPU-minutes."]}}